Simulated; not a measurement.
{"formula": "Ca5Zn2Al", "space_group": "I4/mcm", "property": "magnetic ground state among collinear orders", "method": {"name": "r²SCAN", "program": "dft", "known_error": "On metals with no moment on V to Ni or in an f shell in our tests, it told rightly whether a magnet has a net moment or is an antiferromagnet in 4 of 7, gave moments to 7 of 18 that have no magnetic order, and made weak magnets' moments several times too large. Its competing phases and elements may have used any of our builds. Put on one zero, their energies agreed within 0.13 meV per atom in nine of ten, but about one magnetic run in fifty ended in another state."}, "notes": ["The moments are spins alone, and a site's is that within a sphere whose radius is about 0.4 of its atom's shortest bond.", "The polarisation is averaged over about 0.1 eV, and is negative since it favours the spin of the negative moments."], "caution": "Some of these results are doubtful; see the notes after them.", "structure": {"cell": {"a": 7.914, "c": 15.237}, "sites": [["Ca", "4c", 0, 0, 0], ["Ca", "16l", 0.1763, 0.6763, 0.1459], ["Zn", "8h", 0.3896, 0.8896, 0], ["Al", "4a", 0, 0, 0.25]], "relaxed_in": "r²SCAN", "starting_structure": "a calculated one from the Alexandria database"}, "values": {"magnetic_order": "ferrimagnetic", "kind_of_order_is_decided_in_this_method": true, "net_moment_μB_per_formula_unit": 0.02, "magnetisation_T": 0.001, "site_moments_μB": {"Al": 0.11}, "spin_polarisation_at_fermi_level_percent": -20, "list_of_orders": [{"order": "weak moments", "energy_meV_per_magnetic_atom": 0}, {"order": "no moments", "energy_meV_per_magnetic_atom": 12.5}]}, "ground_state": {"method": "r²SCAN", "program": "dft", "energy_above_hull_meV_per_atom": 0}, "notes_on_the_results": {"notes": ["By their coarse meshes of k-points, the list's energies can be several meV off.", "The sites' moments are largely cancelled by an opposed spin that is spread over the other atoms and between them. DFT often gives a metal weak moments that the real one lacks, so this one's may not be real.", "This is the lowest state found from seven collinear starts. The list's distances and energies, per Al, are from rougher runs with fewer k-points, on the structure relaxed from parallel spins. With the full k-points, and relaxed only where that promised a gain, the best other state whose large spins aren't parallel, which has no moments, lies 10.0 meV per Al higher."]}}